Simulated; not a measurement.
{"formula": "Y6BS5", "space_group": "C2/m", "property": "relaxed structure and formation energy", "method": {"name": "r²SCAN", "program": "dft", "known_error": "On compounds other than oxides and halides in our tests, it missed measured formation enthalpies by 0.06 eV per atom and volumes by 1.6% on average. Its competing phases and elements may have used one too. Put on one zero, their energies agreed within 0.13 meV per atom in nine of ten, but about one magnetic run in fifty ended in another state."}, "notes": ["A learned potential took the relaxation's first steps, and DFT finished it. No distortion of lower symmetry was looked for, except any that an order of spins or orbitals brings, so the crystal may be unstable against one.", "The hull is built from a list of measured and predicted phases of these elements, in the same method. Most of those were relaxed by a learned potential and then loosely by DFT, which in a few left the potential's cell as it was.", "In our tests the cohesive energies of 22 transition metals missed by 0.4 eV per atom on average, and a compound carries its elements' errors in proportion.", "The states at the Fermi level are averaged over about 0.1 eV.", "A label such as Y1 counts that element's sites, in the structure's order.", "Our list of phases has no other structure of this formula, so none was compared."], "structure": {"cell": {"a": 6.765, "b": 11.708, "c": 6.764, "beta": 109.45}, "sites": [["Y", "4i", 0.2328, 0, 0.7637], ["Y", "8j", 0.2343, 0.156, 0.2355], ["B", "2a", 0, 0, 0], ["S", "2d", 0, 0.5, 0.5], ["S", "4g", 0, 0.3338, 0], ["S", "4h", 0, 0.1716, 0.5]], "relaxed_in": "r²SCAN", "before_relaxation": {"source": "a calculated one from the Alexandria database", "space_group": "C2/m", "cell": {"a": 6.78, "b": 11.723, "c": 6.784, "beta": 109.43}, "sites": [["Y", "4i", 0.2327, 0, 0.7644], ["Y", "8j", 0.2339, 0.1559, 0.2348], ["B", "2a", 0, 0, 0], ["S", "2d", 0, 0.5, 0.5], ["S", "4g", 0, 0.3338, 0], ["S", "4h", 0, 0.1716, 0.5]]}}, "values": {"formation_energy_eV_per_atom": -2.049, "energy_above_hull_meV_per_atom": 0, "cohesive_energy_eV_per_atom": 5.86, "band_gap_eV": 0.0, "states_at_fermi_level_per_eV_per_atom": 0.32, "unenhanced_sommerfeld_coefficient_mJ_per_K2_per_mol_of_atoms": 0.76, "density_g_per_cm3": 4.63, "volume_Å3_per_atom": 21.05, "magnetic_order": "none", "dimensions_of_bonding": 3, "is_polar": false, "nearest_neighbours_Å": {"Y–B": 2.59, "Y–S": 2.76}, "neighbours": {"Y1": "1 B at 2.59 Å, 5 S (2 at 2.77, 2 at 2.80 and 1 at 2.93 Å) and 4 Y (2 at 3.65 and 2 at 3.67 Å) [YBS₅ octahedron, angles 86 to 94°]", "Y2": "1 B at 2.59 Å, 5 S at 2.76 to 2.89 Å and 4 Y (2 at 3.65 and 2 at 3.67 Å) [YBS₅ octahedron, angles 86 to 95°]", "B": "6 Y at 2.59 Å", "S1": "6 Y (4 at 2.76 and 2 at 2.93 Å)", "S2": "6 Y (4 at 2.77 and 2 at 2.78 Å)", "S3": "6 Y (2 at 2.76, 2 at 2.80 and 2 at 2.89 Å)"}, "lowest_mixture_of_other_formulas": [{"formula": "Y5BS4", "space_group": "I4/m", "share_of_atoms": 0.833, "formation_energy_eV_per_atom": -1.981, "structure_is_from": "Alexandria"}, {"formula": "YS", "space_group": "Fm-3m", "share_of_atoms": 0.167, "formation_energy_eV_per_atom": -2.264, "structure_is_from": "the Materials Project"}], "energy_above_that_mixture_meV_per_atom": -21}, "notes_on_the_results": {"notes": ["Through its 5 S, each Y shares edges with 8 Y, and corners with 9 Y (Y–S–Y 82 to 180°). That count leaves out B.", "The formation energy is relative to hcp Y (ferromagnetic in r²SCAN, unlike the real metal; the moments lower that metal by about 40 meV per Y atom), α-rhombohedral B and orthorhombic S₈.", "The relaxed crystal is itself among the listed phases, one from Alexandria.", "No lower state came from starting with parallel spins."]}, "run_times": {"relaxation_and_ground_state": ["The learned potential PET-MAD, first guess at the structure, which DFT may not use (12 atoms): 9 s on 4 vCPUs (AMD EPYC).", "r²SCAN single point, 2 runs (12 atoms): 13 s (135 k-points, light settings) and 20 s (32 k-points, spin-polarised) on 4 vCPUs (AMD EPYC).", "r²SCAN single point, 3 runs (12 atoms): from 10 s (135 k-points, spin-polarised, light settings) to 19 s (360 k-points) on 16 vCPUs (AMD EPYC), summing to 42 s.", "r²SCAN relaxation, 2 runs (12 atoms, 4 steps): 15 s (180 k-points) and 18 s (360 k-points) on 16 vCPUs (AMD EPYC).", "r²SCAN single point with band energies (12 atoms, 192 k-points, bands at 222 k-points): 17 s on 16 vCPUs (AMD EPYC).", "Together these used 27 vCPU-minutes."]}}